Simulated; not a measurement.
{"formula": "Ca3Al2N4", "space_group": "C2/m", "property": "refractive index and optical absorption", "method": {"name": "r²SCAN by independent particles, moved to HSE06's gap, without excitons, local fields, phonons or spin–orbit coupling", "program": "dft", "known_error": "In our tests on 54 crystals with direct gaps over 1.2 eV, it missed the refractive index measured below the gap by 3% on average, while Abbe numbers were about a quarter too high, and absorption near the edge was often only half the measured."}, "notes": ["The onsets share the error of HSE06's gap. In our tests on 150 semiconductors to which it gave 1 to 4 eV, HSE06 missed the measured gap by 0.3 eV on average, and was up to about 1 eV too narrow in ionic ones.", "The remaining notes are on the crystal's structure and ground state.", "The gap in r²SCAN is typically 20 to 30% too narrow, by our tests."], "values": {"refractive_index_at_long_wavelengths": 2.18, "electronic_permittivity": 4.76, "refractive_index_at_589_nm": 2.29, "refractive_index_at_589_nm_by_polarisation": {"at 17° from c": 2.22, "along b": 2.27, "at 58° from a": 2.38}, "birefringence_at_long_wavelengths": 0.11, "birefringence_at_589_nm": 0.153, "abbe_number": null, "onset_of_direct_absorption_at_1_per_μm_eV": 2.76, "onset_above_band_gap_eV": 0.29, "onset_of_direct_absorption_at_10_per_μm_eV": 3.73, "direct_absorption_at_589_nm_per_μm": 0, "efficiency_of_an_ideal_solar_cell_0.5_μm_thick_by_direct_absorption_percent": 8.3}, "structure": {"cell": {"a": 11.366, "b": 3.36, "c": 8.721, "beta": 130.73}, "sites": [["Ca", "2a", 0, 0, 0], ["Ca", "4i", 0.1724, 0, 0.7893], ["Al", "4i", 0.357, 0, 0.6402], ["N", "4i", 0.2396, 0, 0.3559], ["N", "4i", 0.433, 0, 0.1395]], "relaxed_in": "r²SCAN", "starting_structure": "a calculated one from the Alexandria database"}, "ground_state": {"method": "r²SCAN", "program": "dft", "energy_above_hull_meV_per_atom": 32, "magnetic_order": "none"}, "notes_on_the_results": {"notes": ["Every transition is moved up by 0.66 eV, which makes the least direct gap 2.47 eV, as in HSE06. That is also its band gap.", "The transition across r²SCAN's least direct gap, at Γ, is weak: its Kane energy 2|p|²/m is 0.76 eV, as a mean over polarisations. The first transition at that point whose mean Kane energy is 1 eV or more lies 0.95 eV higher.", "Some polarisation reaches 1 per μm at 2.49 eV, and at 3.42 eV all of them do, a spread of 0.93 eV. The first polarisation lies along b and the last at 55° from c, 90° apart.", "Up to 9 eV, the mean ε₂, smoothed by 0.1 eV, has peaks of 4.1 at 4.4 eV, 5.1 at 6.5 eV and 5.7 at 7.7 eV.", "The mean index rises by 0.1075 from 656 to 486 nm, for an Abbe number of 12.0, which doesn't count, since the crystal absorbs at or near those wavelengths.", "Sunlight (AM1.5G) offers 6.6 mA/cm² above the band gap of 2.47 eV, of which a film 500 nm thick on a mirror, with no reflection at its front, absorbs 4.2. With only the radiative loss of a perfect absorber with that gap, a film's efficiency would be 8.3%.", "The remaining notes are on the crystal's structure and ground state.", "The crystal lies 32 meV per atom above another structure of this formula, a measured one (COD 4321678) in space group P2_12_12_1."]}, "run_times": {"this_property": ["HSE06 single point with band energies (9 atoms, 81 k-points, bands at 3 k-points): 11 s on 16 vCPUs (Intel Xeon).", "r²SCAN single point with independent-particle optics (9 atoms, 160 k-points, 80-point k-mesh for the optics, 71 bands, k·p interpolation between the k-points): 53 s on 4 vCPUs (Intel Xeon).", "r²SCAN single point with independent-particle optics (9 atoms, 160 k-points, 1 k-point for the optics, 29 empty bands): 18 s on 4 vCPUs (Intel Xeon).", "Together these used 7.7 vCPU-minutes."]}}